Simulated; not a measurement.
{"formula": "TiNbN2", "space_group": "P4/mmm", "property": "dilute substitutional solute", "of": {"solute": "Sc"}, "method": {"name": "r²SCAN supercell, relaxed in a fixed cell and corrected for its strain", "program": "dft", "known_error": "In pure non-magnetic metals, plain r²SCAN missed 22 measured heats of solution by 0.13 eV on average and up to 0.5, 32 changes of volume by 0.6 Å³ and up to 3.8, with transition metals' the worst, and 18 bindings with a vacancy by 0.07 eV and up to 0.2, and all three heats at saturation were 0.3 to 0.7 eV too high; no compound was checked."}, "notes": ["One atom of Sc took the place of one of Nb or Ti or N in a supercell of 72 atoms that repeats every 9.7 Å, and the atoms were relaxed in the fixed cell. Each of four unlike sites was calculated.", "No site between the atoms was calculated. Each relaxation kept its starting symmetry, so a lower form with less would have been missed. Zero-point motion and the entropy of vibrations are left out.", "An element's sites are numbered in the order in which the structure lists them."], "caution": "The crystal's structure or ground state is in some doubt; see the notes after the results.", "structure": {"cell": {"a": 3.066, "c": 4.324}, "sites": [["Ti", "1a", 0, 0, 0], ["Nb", "1d", 0.5, 0.5, 0.5], ["N", "1b", 0, 0, 0.5], ["N", "1c", 0.5, 0.5, 0]], "relaxed_in": "r²SCAN", "starting_structure": "an ordered model of a disordered alloy, made by putting other elements into a structure from the Materials Project or the Crystallography Open Database and relaxing it with the learned potential PET-OMat"}, "values": {"replaces": "Nb", "heat_of_solution_from_its_element_eV": -4.04, "chemical_potential_of_the_replaced_atom_for_that_heat_from_its_element_eV": -1.65, "heat_of_solution_at_saturation_eV": -0.25, "change_of_volume_Å3_per_solute_atom": 0.5}, "ground_state": {"method": "r²SCAN", "program": "dft", "energy_above_hull_meV_per_atom": 119, "magnetic_order": "none"}, "notes_on_the_results": {"notes": ["Its heat of solution on Nb is −4.04 eV, counted from hcp Sc (space group P6_3/mmc, ferromagnetic in r²SCAN, unlike the real metal; the moments lower it by about 40 meV per atom), so dissolving it gives off heat. That is for the growth of the host that favours the solute most, with a chemical potential, counted from the element at 0 K, of −1.65 eV for Nb, in equilibrium with N₂ gas at 1000 K and 1 bar and solid TiN from the Materials Project. It would be −3.64 eV on Ti, 9.22 eV on N2 and 9.83 eV on N1, in the growth that favours each. So those differences aren't site preferences. In a growth in which the host is poorest in Nb, the Sc prefers the site of Nb to that of Ti by 0.40 eV. In a growth in which the host is poorest in Ti, the Sc prefers the site of Nb to that of Ti by 0.40 eV. In a growth in which the host is poorest in N, the Sc prefers the site of Nb to that of Ti by 0.40 eV. At saturation the heat on Nb is −0.25 eV, with chemical potentials, counted from the elements at 0 K, of −3.79 eV for Sc and −1.65 eV for Nb, in equilibrium with solid TiN from the Materials Project and solid ScNbN₂ (structure by analogy). That heat depends on how stable solid ScNbN₂ really is, for which only a predicted structure was used. With little or no cost even then, it may dissolve far beyond the dilute limit, or form a compound that isn't listed. The host lies 119 meV per atom above its competing phases, which set the chemical potentials. Its own atoms' are on average that much higher, and one element's may be several times that, which would shift the heats.", "Relaxing moves the nearest atoms: 6 N by 0.01 Å inwards on average. By the cell's stress and the host's bulk modulus, each atom of Sc would swell the crystal by 0.5 Å³, or 5% of a mean atom's volume. The Sc has next to no moment.", "The remaining notes are on the crystal's structure and ground state.", "Another structure of this formula, one from the Materials Project in space group R-3m, lies 20 meV per atom below the crystal."]}, "run_times": {"this_property": ["Choice of a supercell: 6 s on 16 vCPUs (Intel Xeon).", "r²SCAN single point (4 atoms, 3,888 k-points): 26 s on 4 vCPUs (AMD EPYC 9R45).", "r²SCAN single point, 13 runs: from 14 s (4 atoms, 3,888 k-points) to 3.5 min (72 atoms, 6×6×6 k-mesh) on 16 vCPUs (AMD EPYC), summing to 28 min.", "r²SCAN single point (72 atoms, 6×6×6 k-mesh, spin-polarised): 6.2 min on 32 vCPUs (AMD EPYC).", "r²SCAN relaxation in a fixed cell, 9 runs (72 atoms, 3×3×3 k-mesh): from 53 s (7 steps) to 2.8 min (spin-polarised, 7 steps) on 16 vCPUs (AMD EPYC), summing to 13 min.", "Together these used 14 vCPU-hours.", "Its runs, timed or not, include those on the perfect crystal, but not any shared ones behind its elements' energies and its competing phases."]}}